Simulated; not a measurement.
{"title": "NH₃(g) → NH₂* + H*, at two neighbouring top atoms (bare Si and bare Si) on otherwise H-covered 4H-SiC(0001)", "sort": "dissociative adsorption", "process": "epitaxy on 4H-SiC from the vapour, or its doping, pretreatment or contamination", "equation": "NH₃(g) → NH₂* + H*", "surface": "H-covered 4H-SiC(0001): the face that ends in Si. Each dangling bond bears H, except at the reacting site. The site is two neighbouring top atoms (Si and Si), which are bare. What it costs to uncover a site isn't counted. In the equation, * marks a group on the surface.", "molecules": ["ammonia"], "series": [{"series": "dissociative adsorption, as the reaction changes (crystal: 4H-SiC; face: (0001); cover of the other sites: H; at two neighbouring top atoms (bare Si and bare Si))", "what_changes": "the reaction", "here": "NH₃(g) → NH₂* + H*"}, {"series": "dissociative adsorption, as the face changes (reaction: NH₃(g) → NH₂* + H*; crystal: 4H-SiC; cover of the other sites: H)", "what_changes": "the face", "here": "(0001), at two neighbouring top atoms (bare Si and bare Si)"}], "method": {"slab": "The slab has 8 atomic layers, and was built at the bulk's r²SCAN+rVV10 lattice constants. Its lowest two layers are held, as is the underside's ending of H. The top's reconstruction and cover were chosen, and weren't tested against others. For this record DFT relaxed all but the 36 held atoms of the slab's 118 (Si₄₈C₄₈H₂₂), in a periodic cell of 10.65 by 10.65 Å at 120° (0.98 nm²) that is 25 Å high.", "dft": "Plane-wave PAW DFT in our DFT code, with a cutoff of 510 eV (around which the plane waves fade out), a 2×2 mesh of k-points shifted from Γ by 0.5 and 0.5 of a step, Gaussian smearing of 0.02 eV and a dipole correction. Each gas is one molecule in a box, at the same cutoff. Structures were converged on r²SCAN+rVV10's own forces, to 0.03 eV/Å unless a doubt says otherwise, by our optimiser, in which a learned potential only chooses the next point. Each energy is then a single point with a search for lower electronic states, magnetic ones included. The values in HSE06-D3(BJ), rev-vdW-DF2, RPBE and ωB97M-V are such single points on r²SCAN+rVV10's structures, and not those methods' own minima or saddles. RPBE has no dispersion term, so can put a state that dispersion binds, as it does a large adsorbed molecule, far too high.", "search": "Paths were searched with the potential PET-MAD (PET-MAD-S 1.6, learned from r²SCAN without spin), with D3(BJ) added. From 2 choices of reacting atoms it relaxed 96 poses with the bonds half made, tried to climb from 2 of them to saddles, and drove the bonds from 10 other starts, and found 12 paths, repeats included. 2 of the lowest paths were then tried in DFT. The record gives one that runs downhill from the gas if there is one, and otherwise the lowest, preferring those without side reactions. Each saddle has a negative curvature in DFT, and was followed down on both sides. A lower path, or another reaction altogether, may exist. Any barrier between the gas and the path's start wasn't searched for in DFT.", "zero_point_terms": "They are harmonic, from the vibrations of 16 atoms at and around the reacting bonds, with all the others held. Each is for r²SCAN+rVV10's own states, and needn't suit a method whose value is between others."}, "known_errors": ["This sort of step missed our check against measurements. Against 3 measured activation energies of hydrides' and HCl's sticking on Si(001) and Ge(001), with zero-point terms added and the lowest of our mechanisms for each, r²SCAN+rVV10 was off by 0.33 eV on average (98% of their mean size), and too low in each. On the same structures the error was 0.26 eV (77%) in HSE06-D3(BJ), 0.21 eV (62%) in rev-vdW-DF2, 0.19 eV (57%) in RPBE. An apparent activation energy of sticking is only a rough measure of the saddle's energy from the gas.", "In 94 random steps of this kind, a second search with two to four times the tries found a path more than 0.1 eV lower, or one with no barrier, in 6, where barriers averaged 1.0 eV. Six slower ones hadn't ended, and neither search can find a mechanism that wasn't among its routes.", "On our structures, mostly of non-metals, VASP's single points repeated 133 of r²SCAN+rVV10's barriers to 0.008 eV on average (1% of their mean size), and 159 reaction energies to 0.012 eV (1%). A finer k-mesh moved such values by under 0.01 eV on average (under 1%), and by 0.17 eV at most.", "Energies are electronic ones, extrapolated to no smearing, with no zero-point, thermal or entropy terms and no spin–orbit coupling. They hold for this slab and coverage, and the slab's size wasn't varied for this case."], "doubts": ["Some of these results are doubtful; see the notes after them."], "reacting_bonds": {"site_and_mechanism": "NH₂ goes to a surface Si atom and H to the other", "bonds_to_form": ["N119–Si1", "H120–Si5"], "bonds_to_break": ["N119–H120"]}, "outcome": "One saddle was found on the path.", "values": [{"quantity": "barrier", "definition": "The energy of the saddle less that of the path's start.", "eV": {"r²SCAN+rVV10": 0.08, "HSE06-D3(BJ)": 0.13, "rev-vdW-DF2": 0.09, "RPBE": 0.1, "ωB97M-V": 0.22}, "agreement": "The slab's 4 methods with dispersion span 0.14 eV.", "zero_point_term_to_add_eV": {"r²SCAN+rVV10": -0.13}}, {"quantity": "saddle's energy from the gas", "definition": "The energy of the saddle less that of the reactants apart. It's negative where the saddle lies below the gas's level.", "eV": {"r²SCAN+rVV10": -1.68, "HSE06-D3(BJ)": -1.79, "rev-vdW-DF2": -1.76, "RPBE": -1.11, "ωB97M-V": -1.95}, "agreement": "The slab's 4 methods with dispersion agree on the sign, and span 0.27 eV, or 16% of r²SCAN+rVV10's value. RPBE, without dispersion, has the same sign as r²SCAN+rVV10.", "zero_point_term_to_add_eV": {"r²SCAN+rVV10": 0.0}}, {"quantity": "reverse barrier", "definition": "The energy of the saddle less that of the path's end.", "eV": {"r²SCAN+rVV10": 2.01, "HSE06-D3(BJ)": 2.02, "rev-vdW-DF2": 1.84, "RPBE": 1.87, "ωB97M-V": 2.22}, "agreement": "The slab's 4 methods with dispersion span 0.38 eV, or 19% of r²SCAN+rVV10's value.", "zero_point_term_to_add_eV": {"r²SCAN+rVV10": -0.03}}, {"quantity": "adsorption energy", "definition": "The energy of the path's start less that of the reactants apart. It's negative where the gas binds. In that state Si1–N119 formed already, though none of the step's bonds has parted. Only places near the reacting sites were searched.", "eV": {"r²SCAN+rVV10": -1.76, "HSE06-D3(BJ)": -1.92, "rev-vdW-DF2": -1.85, "RPBE": -1.21, "ωB97M-V": -2.17}, "agreement": "The slab's 4 methods with dispersion agree on the sign, and span 0.41 eV, or 23% of r²SCAN+rVV10's value. RPBE, without dispersion, has the same sign as r²SCAN+rVV10.", "zero_point_term_to_add_eV": {"r²SCAN+rVV10": 0.13}}, {"quantity": "reaction energy", "definition": "The energy of the path's end less that of the reactants apart. It's negative where the step releases energy. The product is the minimum in which this path ends, and may not be the lowest.", "eV": {"r²SCAN+rVV10": -3.69, "HSE06-D3(BJ)": -3.81, "rev-vdW-DF2": -3.6, "RPBE": -2.98, "ωB97M-V": -4.17}, "agreement": "The slab's 4 methods with dispersion agree on the sign, and span 0.57 eV, or 15% of r²SCAN+rVV10's value. RPBE, without dispersion, has the same sign as r²SCAN+rVV10.", "zero_point_term_to_add_eV": {"r²SCAN+rVV10": 0.03}}], "rate_constants": {"about": "log₁₀ of rates in s⁻¹ over one saddle at one site, by harmonic transition-state theory. Each takes its method's energies, and r²SCAN+rVV10's quantum vibrations of the atoms that the zero-point terms cover, with those under 50 cm⁻¹ raised to that. The spread is that of the methods with dispersion. It isn't the whole error, since tunnelling, other paths, anharmonic motion and the other atoms' entropy are left out. None is given where a barrier is too low for the theory, or from a molecule that the method binds by under 3kT. They haven't been checked against measurements, and aren't rates of growth or etching.", "tables": [{"of": "From the path's start over the saddle. The molecule can desorb instead, so this doesn't rank gases by how readily they react.", "rates": [{"celsius": 1100, "log10_per_second": {"r²SCAN+rVV10": null, "HSE06-D3(BJ)": null, "rev-vdW-DF2": null, "RPBE": null, "ωB97M-V": 12.5}}, {"celsius": 1350, "log10_per_second": {"r²SCAN+rVV10": null, "HSE06-D3(BJ)": null, "rev-vdW-DF2": null, "RPBE": null, "ωB97M-V": 12.6}}, {"celsius": 1600, "log10_per_second": {"r²SCAN+rVV10": null, "HSE06-D3(BJ)": null, "rev-vdW-DF2": null, "RPBE": null, "ωB97M-V": 12.7}}]}, {"of": "Backwards from the path's end over the saddle.", "rates": [{"celsius": 1100, "log10_per_second": {"r²SCAN+rVV10": 5.2, "HSE06-D3(BJ)": 5.1, "rev-vdW-DF2": 5.8, "RPBE": 5.7, "ωB97M-V": 4.4}, "spread_in_decades": 1.4}, {"celsius": 1350, "log10_per_second": {"r²SCAN+rVV10": 6.3, "HSE06-D3(BJ)": 6.3, "rev-vdW-DF2": 6.8, "RPBE": 6.7, "ωB97M-V": 5.6}, "spread_in_decades": 1.2}, {"celsius": 1600, "log10_per_second": {"r²SCAN+rVV10": 7.1, "HSE06-D3(BJ)": 7.1, "rev-vdW-DF2": 7.6, "RPBE": 7.5, "ωB97M-V": 6.5}, "spread_in_decades": 1.1}]}]}, "states": {"about": "All of these are r²SCAN+rVV10's, unless a key names another method. An atom's number is its place in the cell, and a bonded neighbour is any atom within about 1.3 times the sum of the covalent radii, which at a saddle can be a mere contact. Energies count from the surface before the step, with any arriving gas far away. An imaginary wavenumber is from DFT's curvature along a direction that the optimiser's model gave, so its size is a lower limit. Stiff vibrations are the harmonic ones above 1300 cm⁻¹, of the atoms around the reacting bonds alone. Atoms' moments are Hirshfeld's. A slab's gap and edges are those of the whole thin slab at its k-points, surface states and underside included, so they aren't the material's own. Those points omit Γ, so they can overstate even the slab's gap, and serve only to compare states. Where a molecule has no bound empty level, its LUMO is a state of its box. The dipole is the whole cell's, and is positive where its positive end is on top.", "in_order": [{"state": "the surface before the step", "is": "a minimum", "bonded_neighbours_Å": {"Si1": "C23 1.88, C15 1.88, C13 1.88", "Si5": "C19 1.88, C15 1.88, C18 1.88"}, "bader_charges_e": {"Si1": 2.16, "Si5": 2.16}, "moments_muB": {"cell": -2.0, "Si1": -0.61, "Si5": -0.61, "C15": -0.11}, "gap_eV": {"r²SCAN+rVV10": 1.67, "HSE06-D3(BJ)": 2.09}, "band_edges_from_the_vacuum_eV": {"r²SCAN+rVV10": {"highest_filled": -5.28, "lowest_empty": -3.61}, "HSE06-D3(BJ)": {"highest_filled": -5.52, "lowest_empty": -3.43}}, "dipole_e_Å": -1.01}, {"state": "the arriving gas", "is": "a molecule of NH₃", "lengths_Å": {"N119–H120": 1.01}, "stiff_vibrations_per_cm": [1670, 1671, 3473, 3592, 3595], "bonded_neighbours_Å": {"N119": "H120 1.01, H121 1.01, H122 1.01", "H120": "N119 1.01"}, "bader_charges_e": {"N119": -1.05, "H120": 0.35}, "homo_lumo_gap_eV": {"r²SCAN+rVV10": 6.23, "HSE06-D3(BJ)": 6.76}}, {"state": "the path's start", "is": "a minimum", "energy_eV": -1.76, "lengths_Å": {"N119–Si1": 1.89, "H120–Si5": 2.45, "N119–H120": 1.06}, "stiff_vibrations_per_cm": [1339, 1580, 1601, 2686, 3431, 3506], "bonded_neighbours_Å": {"Si1": "C15 1.83, C23 1.85, C13 1.85, N119 1.89", "Si5": "C18 1.96, C19 1.96, C15 1.98", "N119": "H121 1.02, H122 1.02, H120 1.06, Si1 1.89", "H120": "N119 1.06"}, "bader_charges_e": {"Si1": 2.95, "Si5": 1.55, "N119": -1.37, "H120": 0.43, "sum over the atoms from the gas": -0.06}, "gap_eV": {"r²SCAN+rVV10": 1.73, "HSE06-D3(BJ)": 2.21}, "dipole_e_Å": -0.61}, {"state": "the saddle", "is": "a saddle", "energy_eV": -1.68, "lengths_Å": {"N119–Si1": 1.84, "H120–Si5": 1.98, "N119–H120": 1.26}, "angles_deg": {"H120–N119–Si1": 98, "N119–H120–Si5": 138}, "imaginary_wavenumber_per_cm": 1005, "stiff_vibrations_per_cm": [1381, 1420, 1572, 3459, 3545], "bonded_neighbours_Å": {"Si1": "N119 1.84, C15 1.84, C13 1.86, C23 1.86", "Si5": "C18 1.94, C15 1.95, C19 1.95", "N119": "H121 1.02, H122 1.02, H120 1.26, Si1 1.84", "H120": "N119 1.26"}, "bader_charges_e": {"Si1": 2.96, "Si5": 1.74, "N119": -1.4, "H120": 0.27, "sum over the atoms from the gas": -0.29}, "gap_eV": {"r²SCAN+rVV10": 2.1, "HSE06-D3(BJ)": 2.61}, "dipole_e_Å": -0.66}, {"state": "the path's end", "is": "a minimum", "energy_eV": -3.69, "lengths_Å": {"N119–Si1": 1.71, "H120–Si5": 1.49, "N119–H120": 3.0}, "stiff_vibrations_per_cm": [1573, 2189, 3560, 3651], "bonded_neighbours_Å": {"Si1": "N119 1.71, C15 1.88, C13 1.88, C23 1.89", "Si5": "H120 1.49, C18 1.88, C19 1.88, C15 1.88", "N119": "H121 1.01, H122 1.01, Si1 1.71", "H120": "Si5 1.49"}, "bader_charges_e": {"Si1": 3.0, "Si5": 2.86, "N119": -1.58, "H120": -0.69, "sum over the atoms from the gas": -1.47}, "gap_eV": {"r²SCAN+rVV10": 3.15, "HSE06-D3(BJ)": 3.76}, "dipole_e_Å": -0.82}]}, "structures": {"about": "Positions in Å of the reacting groups and the atoms that hold them, with the vacuum along +z. The slab is periodic in its plane, so two bonded atoms may be printed a cell apart. The minima and saddles are r²SCAN+rVV10's.", "the path's start": "Si1 1.76 0.02 15.12; Si5 1.78 3.07 15.46; C13 3.55 0.01 14.63; C15 0.88 1.53 14.60; C18 3.55 3.08 14.62; C19 0.89 4.61 14.64; C23 0.89 -1.54 14.64; N119 1.77 0.21 17.00; H120 1.77 1.26 17.13; H121 2.61 -0.17 17.44; H122 0.95 -0.19 17.45", "the saddle": "Si1 1.77 0.04 15.16; Si5 1.78 3.03 15.41; C13 3.55 0.01 14.63; C15 0.87 1.53 14.56; C18 3.55 3.07 14.63; C19 0.89 4.60 14.66; C23 0.89 -1.53 14.66; N119 1.80 0.43 16.95; H120 1.81 1.68 16.85; H121 2.63 0.14 17.46; H122 0.98 0.15 17.48", "the path's end": "Si1 1.78 0.01 15.27; Si5 1.77 3.08 15.25; C13 3.55 0.00 14.63; C15 0.89 1.54 14.63; C18 3.55 3.07 14.63; C19 0.89 4.61 14.62; C23 0.89 -1.53 14.63; N119 1.85 0.14 16.97; H120 1.76 3.13 16.74; H121 2.47 -0.43 17.53; H122 1.05 0.43 17.51"}, "notes_on_the_results": {"doubts": ["The total spin changes between the reactants apart and the path's start. The crossing between the spin states wasn't calculated, and may lie higher or slow the step.", "The program warned of the electronic state or energy of the surface before the step (changed order)."]}, "run_times": ["relaxations with the learned potential PET-MAD and D3(BJ) (118 atoms): 30 s on 8 vCPUs (Intel Xeon).", "r²SCAN+rVV10 relaxation in our DFT code, with the learned potential PET-MAD choosing the steps, 7 runs (118 to 122 atoms): 119 to 211 s each on 16 vCPUs (AMD EPYC).", "r²SCAN+rVV10 single point in our DFT code, with a search for lower electronic states, 10 runs (118 to 122 atoms): 68 to 338 s each on 16 vCPUs (AMD EPYC, Intel Xeon).", "search for the step's paths with the learned potential PET-MAD and D3(BJ) (122 atoms): 637 s on 16 vCPUs (AMD EPYC).", "r²SCAN+rVV10 relaxation of a molecule in our DFT code, with the learned potential PET-MAD choosing the steps (4 atoms): 12 s on 8 vCPUs (AMD EPYC).", "r²SCAN+rVV10 single point of a molecule in our DFT code, with a search for lower electronic states (4 atoms): 13 s on 8 vCPUs (AMD EPYC).", "r²SCAN+rVV10 search for saddles and their ends in our DFT code, with the learned potential PET-MAD choosing the steps (122 atoms): 741 s on 16 vCPUs (AMD EPYC).", "rev-vdW-DF2 single point of a molecule in our DFT code, with a search for lower electronic states (4 atoms): 10 s on 8 vCPUs (AMD EPYC).", "RPBE single point of a molecule in our DFT code, with a search for lower electronic states (4 atoms): 6 s on 8 vCPUs (AMD EPYC).", "HSE06-D3(BJ) single point of a molecule in our DFT code, with a search for lower electronic states (4 atoms): 11 s on 8 vCPUs (AMD EPYC).", "ωB97M-V single point of a molecule in our DFT code, with a search for lower electronic states (4 atoms): 32 s on 8 vCPUs (AMD EPYC).", "rev-vdW-DF2 single point in our DFT code, with a search for lower electronic states (118 atoms): 92 s on 16 vCPUs (AMD EPYC).", "RPBE single point in our DFT code, with a search for lower electronic states (118 atoms): 91 s on 16 vCPUs (AMD EPYC).", "HSE06-D3(BJ) single point in our DFT code, with a search for lower electronic states (118 atoms): 13 s on one H200.", "ωB97M-V single point in our DFT code, with a search for lower electronic states (118 atoms): 35 s on one H200.", "rev-vdW-DF2 single points on 3 structures in our DFT code, with a search for lower electronic states (122 atoms): 209 s on 16 vCPUs (AMD EPYC).", "RPBE single points on 3 structures in our DFT code, with a search for lower electronic states (122 atoms): 100 s on 16 vCPUs (AMD EPYC).", "HSE06-D3(BJ) single points on 3 structures in our DFT code, with a search for lower electronic states (122 atoms): 41 s on one H200.", "ωB97M-V single points on 3 structures in our DFT code, with a search for lower electronic states (122 atoms): 98 s on one H200.", "r²SCAN+rVV10 force constants by finite differences in our DFT code, 4 runs (118 to 122 atoms): 534 to 5,460 s each on 16 vCPUs (AMD EPYC, Intel Xeon).", "r²SCAN+rVV10 force constants by finite differences in our DFT code (4 atoms): 40 s on 8 vCPUs (AMD EPYC)."]}